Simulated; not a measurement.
{"formula": "Rb5VO4F2", "space_group": "Amm2", "property": "relaxed structure and formation energy", "method": {"name": "r²SCAN", "program": "dft", "known_error": "On oxides and halides in our tests, it missed measured formation enthalpies by 0.07 eV per atom and volumes by 1% on average. Its competing phases and elements may have used any of our builds. Put on one zero, their energies agreed within 0.13 meV per atom in nine of ten, but about one magnetic run in fifty ended in another state."}, "notes": ["A learned potential took the relaxation's first steps, and DFT finished it. No distortion of lower symmetry was looked for, except any that an order of spins or orbitals brings, so the crystal may be unstable against one.", "The hull is built from a list of measured and predicted phases of these elements, in the same method. Most of those were relaxed by a learned potential and then loosely by DFT, which in a few left the potential's cell as it was.", "In our tests the cohesive energies of 22 transition metals missed by 0.4 eV per atom on average, and a compound carries its elements' errors in proportion.", "A label such as Rb1 counts that element's sites, in the structure's order.", "The formation energy is relative to bcc Rb, bcc V, O₂ molecules and F₂ molecules.", "Our list of phases has no other structure of this formula, so none was compared.", "In a chromate or an alkali metal's vanadate, the gap in r²SCAN can be too wide, as four were by 15 to 23% in our tests."], "values": {"formation_energy_eV_per_atom": -2.485, "energy_above_hull_meV_per_atom": 38, "cohesive_energy_eV_per_atom": 4.28, "band_gap_eV": 4.23, "gap_is_direct": true, "least_direct_gap_eV": 4.23, "density_g_per_cm3": 3.73, "volume_Å3_per_atom": 21.52, "magnetic_order": "none", "dimensions_of_bonding": 3, "is_polar": true, "nearest_neighbours_Å": {"V–O": 1.72, "Rb–F": 2.74, "Rb–O": 2.75}, "neighbours": {"Rb1": "2 O at 2.75 Å and 4 F (2 at 2.79 and 2 at 3.14 Å)", "Rb2": "2 F at 2.74 and 2.80 Å and 4 O at 2.76 to 3.31 Å", "V": "4 O at 1.72 Å [VO₄ tetrahedron]", "O1": "1 V at 1.72 Å and 5 Rb (1 at 2.75, 2 at 2.95 and 2 at 3.31 Å)", "O2": "1 V at 1.72 Å and 4 Rb (2 at 2.76 and 2 at 2.94 Å)", "F": "6 Rb (5 at 2.74 to 2.80 and 1 at 3.14 Å)"}, "shortest_distances_of_other_pairs_Å": {"Rb–Rb": 3.5, "Rb–V": 3.65}, "lowest_mixture_of_other_formulas": [{"formula": "Rb3VO4", "space_group": "Pnma", "share_of_atoms": 0.667, "formation_energy_eV_per_atom": -2.35, "structure_is_from": "Alexandria"}, {"formula": "RbF", "space_group": "Fm-3m", "share_of_atoms": 0.333, "formation_energy_eV_per_atom": -2.87, "structure_is_from": "the Materials Project"}], "energy_above_that_mixture_meV_per_atom": 38}, "structure": {"cell": {"a": 8.027, "b": 9.887, "c": 6.507}, "sites": [["Rb", "2a", 0, 0, 0], ["Rb", "8f", 0.2654, 0.1843, 0.4825], ["V", "2b", 0.5, 0, 0.9796], ["O", "4c", 0.3253, 0, 0.1329], ["O", "4e", 0.5, 0.1403, 0.8232], ["F", "4d", 0, 0.2248, 0.7409]], "relaxed_in": "r²SCAN", "before_relaxation": {"source": "a calculated one from the Alexandria database", "space_group": "Amm2", "cell": {"a": 8.028, "b": 10.306, "c": 6.62}, "sites": [["Rb", "2a", 0, 0, 0], ["Rb", "8f", 0.2656, 0.1846, 0.4862], ["V", "2b", 0.5, 0, 0.9908], ["O", "4c", 0.3229, 0, 0.1472], ["O", "4e", 0.5, 0.1377, 0.8351], ["F", "4d", 0, 0.2165, 0.7479]]}}, "notes_on_the_results": {"notes": ["No moments survive from a start with parallel spins.", "The band gap is direct, at Γ. The valence bands are as high at the zone-boundary point k = (0, 0.5, 0.5), to within 0.01 eV. Here k is in the reciprocal axes of the conventional cell."]}, "run_times": {"relaxation_and_ground_state": ["The learned potential PET-OMat, first guess at the structure, which DFT may not use (12 atoms): 9 s on 4 vCPUs (AMD EPYC).", "r²SCAN single point, 2 runs (12 atoms): 15 s (45 k-points, spin-polarised) and 29 s (144 k-points) on 4 vCPUs (Intel Xeon).", "r²SCAN relaxation (12 atoms, 45 k-points, 6 steps): 15 s on 4 vCPUs (Intel Xeon).", "r²SCAN single point with band energies (12 atoms, 45 k-points, bands at 83 k-points): 16 s on 16 vCPUs (Intel Xeon).", "r²SCAN single point with band energies (12 atoms, 45 k-points, bands at 27 k-points): 25 s on 4 vCPUs (Intel Xeon).", "Together these used 10 vCPU-minutes."]}}